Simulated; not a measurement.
{"formula": "La5Ge3", "space_group": "P6_3/mcm", "property": "a calculation that gave no result", "of": {"calculation": "magnetocrystalline anisotropy", "settings": {"functional": "r2SCAN", "self-consistent": false}}, "method": {"name": "magnetocrystalline anisotropy, for the crystal as relaxed in r²SCAN", "program": "dft"}, "notes": ["The remaining notes are on the crystal's structure and ground state.", "r²SCAN can give a metal moments that are too large, or that the real one lacks, and can choose the wrong order."], "structure": {"cell": {"a": 9.112, "c": 6.821}, "sites": [["La", "4d", "1/3", "2/3", 0], ["La", "6g", 0.2618, 0, 0.25], ["Ge", "6g", 0.616, 0, 0.25]], "relaxed_in": "r²SCAN", "starting_structure": "a calculated one from the Materials Project"}, "ground_state": {"method": "r²SCAN", "program": "dft", "energy_above_hull_meV_per_atom": 36, "magnetic_order": "ferromagnetic"}, "notes_on_the_results": {"notes": ["The anisotropy is not settled, since the spins' response to spin–orbit coupling could not be solved."]}, "run_times": {"this_calculation": ["r²SCAN single point with force-theorem magnetic anisotropy, stopped by an error (16 atoms, 96 k-points, spin-polarised): 68 s on 16 vCPUs (AMD EPYC)."]}}